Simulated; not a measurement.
{"formula": "Ag7TaS6", "space_group": "Pc", "property": "point defect", "of": {"defect": "Ta vacancy"}, "method": {"name": "r²SCAN supercell at one k-point, searched from several starting structures in PBEsol, corrected for its size, and set against HSE06's band edges", "program": "VASP 6.6.1, with our DFT code for the band edges and the permittivity, and pydefect 0.10.1 for the correction"}, "notes": ["The remaining notes are on the crystal's structure and ground state.", "r²SCAN puts Cu's and Ag's filled d levels too high, so such a compound's gap is typically 0.6 to 1.1 eV too narrow, and can close."], "caution": "Some of these results are doubtful; see the notes after them.", "values": {"stable_charges": null, "transition_levels": null, "formation_energy_with_fermi_level_at_valence_band_top_eV": null, "formation_energy_with_fermi_level_in_mid_gap_eV": null}, "structure": {"cell": {"a": 7.75, "b": 7.264, "c": 13.249, "beta": 126.58}, "sites": [["Ag", "2a", 0, 0.0147, 0], ["Ag", "2a", 0.0302, 0.4277, 0.9606], ["Ag", "2a", 0.2802, 0.4695, 0.7588], ["Ag", "2a", 0.4436, 0.1406, 0.9361], ["Ag", "2a", 0.6183, 0.2134, 0.7972], ["Ag", "2a", 0.8293, 0.344, 0.5662], ["Ag", "2a", 0.9599, 0.0347, 0.1987], ["Ta", "2a", 0.5727, 0.2479, 0.2615], ["S", "2a", 0.4624, 0.2341, 0.3892], ["S", "2a", 0.4212, 0.0115, 0.1198], ["S", "2a", 0.443, 0.4931, 0.6381], ["S", "2a", 0.8188, 0.273, 0.0325], ["S", "2a", 0.9391, 0.2471, 0.3629], ["S", "2a", 1.0669, 0.2691, 0.7964]], "relaxed_in": "r²SCAN", "starting_structure": "a measured one from the Crystallography Open Database"}, "ground_state": {"method": "r²SCAN", "program": "our DFT code", "energy_above_hull_meV_per_atom": 8, "magnetic_order": "none"}, "notes_on_the_results": {"notes": ["Charges from +1 to −5 were calculated, in a supercell of 56 atoms whose images lie 10.6 Å apart. There, at one mean-value k-point, away from Γ, VASP relaxed 35 defect structures with PBEsol, and then, with r²SCAN, the best at each charge that the defect held. A relaxation stops, often at its first step in the second functional, once it is predicted to gain under 4 meV more in the first or 8 meV in the second, and that gain is counted. One that runs out of steps may have up to 50 meV left. The size correction (after Kumagai and Oba) uses a static permittivity taken as 12.2 to 17.5 by axis. In our DFT code's perturbation theory with r²SCAN a polar vibration is too near zero in frequency to fix the permittivity, and that vibration is taken as real and very soft.", "The band edges are HSE06's, by our DFT code, 1.7 eV apart. Aligned by the mean electrostatic potential, HSE06's valence-band top lies 0.45 eV below r²SCAN's, and its conduction-band bottom 0.15 eV above r²SCAN's, whose gap is 1.09 eV with the supercell's settings. These values leave out spin–orbit coupling, which hardly changes the ground state's gap. Unless it is said below, a deep level stays put while those edges move, so its depth changes by that edge's shift.", "The defect's levels aren't settled, since at a charge of −1, −3 and −5 the whole cell rearranged. Started from the same rearrangement, the perfect supercell gains nothing that matters in PBEsol, so the rearrangement is the defect's own, and reaches too far for this cell.", "The study goes on without counting those runs of the defect, so none of the numbers below is settled. That leaves no calculated state at a charge of −5, though one there may be stable. It may lie far lower, so any formation energy below may be far too high, and any charge beyond those that were calculated is a guess. As the Fermi level rises through the gap, the defect's charge goes from +1 to 0, then −2, then −3. (+1/0) lies 1.06 eV above the valence-band top and 0.63 eV below the conduction-band bottom: its electron traps itself on and around one S (one with 3 Ag neighbours). That comes from the closed shell's own orbital, counted from the band edge, which avoids the self-interaction that spreads such a carrier. This level moves with that edge, so HSE06's shift is no part of its depth. In our tests an electron that spreads this far over its neighbours came out up to 1 eV deeper than in HSE06, where that charge often wasn't stable. (0/−2) lies 1.29 eV above the valence-band top and 0.40 eV below the conduction-band bottom. It takes more than one electron at once, but there the charge −1 lies 0.06 eV higher, so near that a negative U isn't shown. (−2/−3) lies 1.38 eV above the valence-band top and 0.31 eV below the conduction-band bottom.", "At a charge of −3, one Ag atom nearby moves 2.6 Å towards the site, and then has 3 S at 2.35 to 2.75 Å, while one other Ag atom moves 1.4 Å away from the site, and two S have formed a bond of 2.11 Å. At a charge of −2, with one unpaired electron and 54% of the atoms' spin on one Ag and two S, one Ag atom nearby moves 2.6 Å towards the site, and then has 3 S at 2.32 to 2.60 Å, while one other Ag atom moves 1.3 Å away from the site, and two S have formed a bond of 2.09 Å. At a charge of +1, one S atom nearby moves 2.1 Å, into the empty site, and then has 3 S at 2.08 Å. At a charge of 0 the defect has the trapped electron. 25% of its orbital is on one S, with 24% on another S nearby. The first S's 3 bonds to Ag, of 2.49 to 2.68 Å, shorten by between 0.05 and 0.16 Å. The S moves 0.18 Å relative to those neighbours. Another bond of 2.09 Å, between two S, lengthens by 0.64 Å.", "Formation energy, not settled: 1.09 eV with the Fermi level in mid-gap (0.24 eV at the valence-band top and 0.19 eV at the conduction-band bottom), under the conditions of growth that favour the defect most, with a chemical potential, counted from the element at 0 K, of −3.95 eV for Ta, in equilibrium with solid Ag₂S from the Materials Project, solid Ag₃TaS₄ (structure by analogy) and solid AgS₂ (structure by analogy). Under the conditions that favour it least, it costs 0.85 eV more. These energies put the crystal 8 meV per atom above its competing phases of other formulas, which is within the functional's error, so it is taken as level with them, which narrows the chemical potentials' range or fixes them.", "At a charge of 0 the defect can capture a hole from the valence-band top, which frees 1.06 eV. Its luminescence isn't settled, since its levels aren't, so these numbers are only for information. The atoms then move, by 13.0 amu^½ Å in mass-weighted distance, and give 0.58 eV to phonons, so the emission peaks at 0.48 eV. Of that relaxation, 0.08 eV is the correction for the cell's size, mostly for the ions' polarisation beyond it. The motion and its forces are only those within the cell. By the forces that set off that motion, the phonons' mean energy is 16 meV, and so the Huang–Rhys factor is 36. That makes the band 0.23 eV wide at half its height in the cold, and 0.42 eV at 300 K. The two states' parabolas cross 0.10 eV up, which is the classical barrier to capture without light. Any error in HSE06's gap passes into these energies.", "At a charge of 0, −1, −3 and −5 at least one starting structure didn't settle, or rearranged the whole cell, and is left out. At a charge of −3 or above, the vacancy's holes can bond the anions around it in many ways. So further starting structures brought those anions together, or moved one towards the empty site. The most promising new structures, if any, were also relaxed in r²SCAN, and count where it finds them clearly lower. A still lower one isn't ruled out.", "These further numbers aren't settled. States at a charge of −1, −3 and −5 aren't counted, since the whole cell rearranged. If they are counted, then by r²SCAN's own states, at +1, 0, −1, −2, −3 and −5, without the trapped one, (+1/−1) lies 0.63 eV below the conduction-band bottom, (−1/−3) lies 0.44 eV below the conduction-band bottom and the uncounted state at a charge of −5 misses being stable by 0.52 eV.", "At a charge of +1 it has in effect become S on Ta's site beside a vacancy of S. No barrier to that change was calculated, so a plain vacancy may persist, with other levels. Only the nearest neighbours are listed, so longer bonds may be left out.", "The remaining notes are on the crystal's structure and ground state.", "The crystal's relaxation moved far from the starting structure.", "Learned potentials relaxed some other structures of this formula and put them higher, and DFT didn't calculate them, so one may still be lower."], "on_the_method": {"known_error": "This sort of defect wasn't checked systematically, but donors' levels deeper than 0.1 eV were 0.4 eV from measured ones on average, and anion vacancies' 0.6 eV; formation energies were 0.5 eV off for Schottky and Frenkel pairs, nearly all in halides, and a like calculation of neutral oxygen vacancies was 0.8 eV off."}}, "run_times": {"this_property": ["Our DFT code, r²SCAN single point (28 atoms, 18 k-points): 32 s on 4 vCPUs (AMD EPYC).", "Our DFT code, HSE06 single point with band energies (28 atoms, 24 k-points, bands at 3 k-points): 7.0 min on 32 vCPUs (AMD EPYC).", "Our DFT code, r²SCAN single point with band energies (28 atoms, 32 k-points, bands at 4 k-points): 16 s on 16 vCPUs (AMD EPYC).", "Our DFT code, r²SCAN DFPT Γ-point phonons, permittivity and Born charges with their ground state (28 atoms, 36 k-points, further k-points of its own for the field's response): 8.7 min on 16 vCPUs (AMD EPYC).", "Our DFT code, r²SCAN DFPT Γ-point phonons with their ground state (28 atoms, 150 k-points): 22 min on 16 vCPUs (AMD EPYC).", "pydefect, finite-size charge corrections, 51 runs: 1 to 5 s each on 4 vCPUs (AMD EPYC), summing to 2.0 min.", "Its runs, timed or not, include those on the perfect crystal, and any on an element, but not those behind its hull of competing phases."]}}